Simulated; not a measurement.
{"formula": "LiAgGeF6", "space_group": "P-31c", "property": "electric field gradients and quadrupole couplings", "method": {"name": "r²SCAN", "program": "dft", "known_error": "In our tests on 74 crystals, 83 quadrupole couplings of various elements lay typically 10% from the measured ones, and within 25% four times in five, though small ones can be far off."}, "notes": ["The gradients are for atoms at rest. Vzz is the tensor's principal value of largest size. A coupling is the size of eQVzz/h, for the isotope's tabulated quadrupole moment Q (Stone, IAEA, INDC(NDS)-0833, 2021).", "The remaining notes are on the crystal's structure and ground state.", "r²SCAN puts Cu's and Ag's filled d levels too high, so such a compound's gap is typically 1 to 2 eV too narrow, and can close."], "structure": {"cell": {"a": 5.09, "c": 10.406}, "sites": [["Li", "2c", "1/3", "2/3", 0.25], ["Ag", "2b", 0, 0, 0], ["Ge", "2d", "2/3", "1/3", 0.25], ["F", "12i", 0.0308, 0.3858, 0.6516]], "relaxed_in": "r²SCAN", "starting_structure": "a calculated one from the Alexandria database"}, "values": {"sites": {"Li": {"Vzz_1e21_V_per_m2": 0.0}, "Ag": {"Vzz_1e21_V_per_m2": -2.58, "asymmetry": 0.0}, "Ge": {"Vzz_1e21_V_per_m2": 0.69, "asymmetry": 0.0, "isotope": "73Ge", "quadrupole_coupling_size_MHz": 3.29, "highest_NQR_line_MHz": 0.548}, "F": {"Vzz_1e21_V_per_m2": 13.3, "asymmetry": 0.24}}}, "ground_state": {"method": "r²SCAN", "program": "dft", "energy_above_hull_meV_per_atom": 7, "magnetic_order": "none"}, "notes_on_the_results": {"notes": ["At Li, Vzz is under 0.005 in size, and is counted as zero."]}, "run_times": {"this_property": ["r²SCAN single point with electric field gradients (18 atoms, 256 k-points): 28 s on 4 vCPUs (Intel Xeon)."]}}